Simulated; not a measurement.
{"series": "Exchange of hydroxide, oxide or water for C₆H₆O₂, to give Si(IV) with 2 × catecholate, at a net charge of q", "what_changes": "the net charge q, by protons", "about": "These values are gathered from the members' own records, and the series may have further members that aren't given here. A pair of members is compared in the methods that have both. The methods disagree on it if two put it in opposite orders, each by more than any stated margin, and it's otherwise too close to tell if one is within that margin. Signs are counted likewise. A percentage is null where the mean size is within the margin. Agreement between methods doesn't show that they're right.", "quantities": [{"quantity": "log₁₀ K of exchange, with 12 outer waters", "methods_and_checks": ["Single points in def2-TZVPD and SMD water, with any CCSD(T) in a local approximation (DLPNO) and near its basis limit, on B3LYP-D4's structures and vibrations of the lowest forms that a learned potential proposed, at 25 °C. Any CCSD(T) has ωB97M-V's outer waters. All methods share their arrangements, which scatter by about 6 kJ/mol a solute, so small differences between members may be chance. We found too few measured constants of this sort to check it. As a rough guide, this is the check of our binding constants. Against 553 binding constants that were measured, or follow from measured constants, ωB97M-V's values with 12 outer waters were 2.5 powers of ten off on average (50% of their mean size), with a mean error of +1.8."], "members": [{"member": "q = 0", "note": "[Si(C₆H₅O₂)(OH)₃] + C₆H₆O₂ ⇌ [Si(C₆H₅O₂)₂(OH)₂] + H₂O.", "ωB97M-V": -2.7, "PBE0-D3(BJ)": -2.8, "r²SCAN-D4": -3.7}, {"member": "q = −1", "note": "[Si(C₆H₄O₂)(OH)₃]⁻ + C₆H₆O₂ ⇌ [Si(C₆H₄O₂)₂(OH)]⁻ + 2 H₂O.", "ωB97M-V": 2.9, "PBE0-D3(BJ)": 4.2, "r²SCAN-D4": 2.3, "CCSD(T)": 3.5}, {"member": "q = −2", "note": "[SiO(C₆H₄O₂)(OH)₂]²⁻ + C₆H₆O₂ ⇌ [Si(C₆H₄O₂)₂(OH)₂]²⁻ + H₂O.", "ωB97M-V": 9.2, "PBE0-D3(BJ)": 6.8, "r²SCAN-D4": 7.1}], "agreement": {"margin": 0.5, "all methods": {"on_each_member's_sign": {"agree": 3, "disagree": 0}, "on_each_pair's_order": {"agree": 3, "disagree": 0}}, "PBE0-D3(BJ) against ωB97M-V": {"on_each_member's_sign": {"agree": 3, "disagree": 0}, "on_each_pair's_order": {"agree": 3, "disagree": 0}, "mean_difference": -0.4, "mean_absolute_difference_as_percent_of_the_mean_size": 25.7, "mean_absolute_difference_in_changes_between_members_as_percent_of_their_mean_size": 31.1}, "r²SCAN-D4 against ωB97M-V": {"on_each_member's_sign": {"agree": 3, "disagree": 0}, "on_each_pair's_order": {"agree": 3, "disagree": 0}, "mean_difference": -1.23, "mean_absolute_difference_as_percent_of_the_mean_size": 25.0, "mean_absolute_difference_in_changes_between_members_as_percent_of_their_mean_size": 12.6}}}, {"quantity": "log₁₀ K of exchange, with no outer waters", "methods_and_checks": ["Single points in def2-TZVPD and SMD water, with any CCSD(T) in a local approximation (DLPNO) and near its basis limit, on B3LYP-D4's structures and vibrations of the lowest forms that a learned potential proposed, at 25 °C. Each species' form was chosen by ωB97M-V, allowing for outer waters, and so needn't be its lowest without them, or in another method. We found too few measured constants of this sort to check it. As a rough guide, this is the check of our binding constants. Against 553 binding constants that were measured, or follow from measured constants, ωB97M-V's values with no outer waters were 9.3 powers of ten off on average (185% of their mean size), with a mean error of +9.3."], "members": [{"member": "q = 0", "note": "[Si(C₆H₅O₂)(OH)₃] + C₆H₆O₂ ⇌ [Si(C₆H₅O₂)₂(OH)₂] + H₂O.", "ωB97M-V": -1.9, "PBE0-D3(BJ)": -2.8, "r²SCAN-D4": -2.8, "LC-ωPBE-D3(BJ)": -1.6}, {"member": "q = −1", "note": "[Si(C₆H₄O₂)(OH)₃]⁻ + C₆H₆O₂ ⇌ [Si(C₆H₄O₂)₂(OH)]⁻ + 2 H₂O.", "ωB97M-V": 4.8, "PBE0-D3(BJ)": 4.8, "r²SCAN-D4": 4.2, "LC-ωPBE-D3(BJ)": 5.4, "CCSD(T)": 5.4}, {"member": "q = −2", "note": "[SiO(C₆H₄O₂)(OH)₂]²⁻ + C₆H₆O₂ ⇌ [Si(C₆H₄O₂)₂(OH)₂]²⁻ + H₂O.", "ωB97M-V": 11.5, "PBE0-D3(BJ)": 10.2, "r²SCAN-D4": 11.1, "LC-ωPBE-D3(BJ)": 11.6}], "agreement": {"margin": 0.5, "all methods": {"on_each_member's_sign": {"agree": 3, "disagree": 0}, "on_each_pair's_order": {"agree": 3, "disagree": 0}}, "PBE0-D3(BJ) against ωB97M-V": {"on_each_member's_sign": {"agree": 3, "disagree": 0}, "on_each_pair's_order": {"agree": 3, "disagree": 0}, "mean_difference": -0.733, "mean_absolute_difference_as_percent_of_the_mean_size": 12.1, "mean_absolute_difference_in_changes_between_members_as_percent_of_their_mean_size": 9.7}, "r²SCAN-D4 against ωB97M-V": {"on_each_member's_sign": {"agree": 3, "disagree": 0}, "on_each_pair's_order": {"agree": 3, "disagree": 0}, "mean_difference": -0.633, "mean_absolute_difference_as_percent_of_the_mean_size": 10.4, "mean_absolute_difference_in_changes_between_members_as_percent_of_their_mean_size": 3.7}, "LC-ωPBE-D3(BJ) against ωB97M-V": {"on_each_member's_sign": {"agree": 3, "disagree": 0}, "on_each_pair's_order": {"agree": 3, "disagree": 0}, "mean_difference": 0.333, "mean_absolute_difference_as_percent_of_the_mean_size": 5.5, "mean_absolute_difference_in_changes_between_members_as_percent_of_their_mean_size": 3.7}}}, {"quantity": "the product's shortest bond from the centre to that ligand, in Å", "methods_and_checks": ["B3LYP-D4 in C-PCM water, with no outer waters. Each species' form was chosen by ωB97M-V, allowing for outer waters, and so needn't be its lowest without them, or in another method."], "members": [{"member": "q = 0", "note": "In [Si(C₆H₅O₂)₂(OH)₂].", "B3LYP-D4": 1.64}, {"member": "q = −1", "note": "In [Si(C₆H₄O₂)₂(OH)]⁻.", "B3LYP-D4": 1.718}, {"member": "q = −2", "note": "In [Si(C₆H₄O₂)₂(OH)₂]²⁻.", "B3LYP-D4": 1.82}]}]}